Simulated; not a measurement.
{"formula": "Ba3Ga2Al3", "space_group": "Cmcm", "property": "optical response and colour of a metal", "method": {"name": "r²SCAN", "program": "dft", "known_error": "In our tests on 21 metals, its reflectance near 633 nm missed the measured one by 4 percentage points in the median, but by 19 to 28 in copper, TiN and AuAl₂, and in an earlier test by 38 in VN."}, "notes": ["The spectrum is that of independent particles, without local fields or spin–orbit coupling. The free electrons' damping isn't calculated, but taken as 0.1 eV. The transitions between bands are smeared by 0.1 eV, and their lifetimes, which would smooth peaks and dips, are left out.", "A reflectance is a flat surface's at normal incidence, and the colour is that of its mirror reflection in daylight. They and ε are means over polarisations. The film is free-standing and has that mean ε, and the sunlight is AM1.5G. The sphere is far smaller than the wavelength, and a value for a range is a mean over photon energy.", "The lowest plasmon is taken as the first energy at which ε₁ rises through zero with an ε₂ under 2, or under 5 if that zero is sharp. The strongest peak of energy loss can lie far higher. Over 8 eV ε₁ often grazes zero, so the plasmon can be many eV wide, and another zero could have counted. Its energy hasn't been tested against measurement."], "caution": "The crystal's structure or ground state is in some doubt; see the notes after the results.", "structure": {"cell": {"a": 4.453, "b": 13.11, "c": 16.432}, "sites": [["Ba", "4c", 0, 0.1416, 0.25], ["Ba", "8f", 0, 0.442, 0.1003], ["Ga", "8f", 0, 0.2625, 0.6106], ["Al", "4c", 0, 0.8451, 0.25], ["Al", "8f", 0, 0.1799, 0.0362]], "relaxed_in": "r²SCAN", "starting_structure": "a calculated one from the Alexandria database"}, "values": {"unscreened_plasma_energy_of_free_electrons_eV": 2.47, "least_unscreened_plasma_energy_over_polarisations_eV": 1.62, "polarisation_of_plasmon_and_onset": "along a", "lowest_plasmon_eV": 10.35, "interband_onset_eV": null, "reflectance_percent": {"450 nm": 50, "550 nm": 48, "633 nm": 46, "650 nm": 45}, "permittivity_at_633_nm": {"ε1": 5.8, "ε2": 16}, "interband_ε2": {"0.5 eV": 35, "0.75 eV": 21, "1 eV": 20, "1.25 eV": 17, "1.5 eV": 17, "2 eV": 17, "3 eV": 13, "5 eV": 5.2}, "colour_CIELAB": {"L*": 75, "a*": -1, "b*": -2, "C*": 2}, "sunlight_absorbed_by_an_opaque_piece_percent": 51, "daylight_through_a_10_nm_film_percent": 26, "width_of_hyperbolic_range_eV": 0.0, "absorption_of_a_small_sphere_in_water_um2_per_um3": {"400 to 700 nm": 14, "700 to 1350 nm": 6.3}, "mean_interband_ε2_from_800_to_2500_nm": 21}, "ground_state": {"method": "r²SCAN", "program": "dft", "energy_above_hull_meV_per_atom": 46, "magnetic_order": "none"}, "notes_on_the_results": {"notes": ["The free electrons' plasma energy is 2.47 eV (3.4 along a, 2.1 along b and 1.6 along c). The plasmon is given for light polarised along a, where the crystal conducts best. That polarisation's ε₁ first rises through zero at 0.99 eV, but with an ε₂ of 20 that is too damped to count as a plasmon. The lowest zero that is sharp, or has little loss, is the plasmon at 10.35 eV.", "For light polarised along a, the ε₂ of the transitions between bands is already over 1 at 0.3 eV, the lowest energy that is looked at, so no onset is given. A clear window, in which it stays under 1 just above the plasmon, is looked for only where the plasmon lies under 5 eV.", "At 633 nm, by axis, ε is 6.0 + 15i along a, 9.6 + 11i along b and 2.0 + 23i along c. Depending on the polarisation, it reflects 44% along a, 38% along b and 54% along c, a contrast of 17 points by the unrounded values.", "The absorption of a small sphere of it in water has no strong, clear peak between 0.5 and 5 eV, but rises to 106 μm² per μm³ by 5 eV. The sphere's plasmon needs ε₁ near −3.5 and a small ε₂.", "From 2.43 eV to 3.68 eV, ε₁ is negative for one polarisation and positive for another, and that is the widest of several such stretches. But to count as hyperbolic it has to be larger in size than ε₂ in both, and no such range is 0.05 eV wide. Within that stretch it comes nearest at 3.20 eV, where ε is −4.5 + 11i along a, 4.5 + 12i along b and −4.1 + 14i along c.", "The remaining notes are on the crystal's structure and ground state.", "The crystal lies 46 meV per atom above another structure of this formula, one from the Materials Project in space group P6_3/mmc."]}, "run_times": {"this_property": ["r²SCAN single point with independent-particle optics (16 atoms, 180 k-points, 226 bands, k·p interpolation between the k-points): 66 s on 16 vCPUs (AMD EPYC)."]}}